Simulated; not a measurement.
{"material": "amorphous SiO₂/largely crystalline HfO₂ with an oxide layer of 50% Ga and 50% Po", "family": "dipole layers between amorphous silica and largely crystalline hafnia", "design": {"dopant": "Ga", "codopant": "Po", "share": 50}, "added_cations_1e14_per_cm2": {"Ga": 3.63, "Po": 3.63}, "method": "Learned potentials made this structure. NEP89 quenched the two films, and PET-MAD relaxed them, and then, with every mass set to 25 u, melted the middle of the stack at 5000 K, held it at 3200 K for 4.5 ps, cooled it to 1400 K in 9 ps and then to 100 K, and relaxed it. r²SCAN at 500 eV (PAW, Γ point, dipole correction) then relaxed it for up to 12 steps, towards 0.12 eV/Å. Atoms tagged 0 stayed where the potentials put them, and those tagged 2 moved as one body. The undoped stacks' and crystalline oxides' values were calculated beforehand in the DFT code, with the same PAW files. A threshold shift is the vacuum step of a blank, which is the same stack with a layer of HfO₂, less this stack's.", "check_against_measurements": "This method missed its check: for six elements, differences between mean shifts were 0.32 V off, where 0.25 was allowed and predicting no change gives 0.44. That supports a large change's direction, and not its size. The other quantities are unchecked. No measured shift was compared for Ga. No measured shift was compared for Po.", "limits": "There is no silicon channel, gate metal or fixed charge, and the layer was put at the interface by hand. The potentials have no explicit long-range electrostatics. PET-MAD's energies favour large dipoles more than r²SCAN's do, so it probably exaggerates differences between layers. The slab's free faces can set its gap. The melt's height is fixed by an assumed volume for each oxide, which the added thickness mostly repeats.", "note": "This is one small glass. Its step scatters from glass to glass by 0.6 to 1.2 V, depending on the layer, so only the mean of many is a prediction. A state's shares are as the DFT code divides it among the atoms, and another division would give other shares.", "zero_of_the_shifts": "The blank only adds HfO₂ to HfO₂, which should shift nothing, yet its vacuum step lies 0.26 ± 0.05 V from that of the stack with no layer, for an unknown cause. So the zero of these shifts is unsure by about that much, and those from the blank were mostly more negative than the measured ones.", "threshold_shift_of_all_cells_V": {"mean": -0.516, "standard_error": 0.066, "cells": 127, "mean_from_the_stack_with_no_layer": -0.252}, "r2SCAN": {"vacuum_step_hafnia_less_silica_eV": -1.09, "slab_gap_eV": 3.534, "highest_filled_state_shares": {"O": 0.95, "Si": 0.0, "Hf": 0.04, "Ga": 0.0, "Po": 0.01}, "lowest_empty_state_shares": {"O": 0.47, "Si": 0.01, "Hf": 0.03, "Ga": 0.02, "Po": 0.47}, "threshold_shift_V": -0.081, "largest_force_left_eV_per_angstrom": 0.07, "dopants": {"Ga": {"effective_coordination_number": 4.12, "oxygen_bond_angstrom": 1.862, "share_of_its_oxygens_on_Si": 0.38, "share_of_its_oxygens_on_Hf": 0.62}, "Po": {"effective_coordination_number": 4.23, "oxygen_bond_angstrom": 2.129, "share_of_its_oxygens_on_Si": 0.33, "share_of_its_oxygens_on_Hf": 0.61}}, "Si_O_Si_bridges": 41, "oxygens_on_one_Si": 14, "O_O_bonds": 0}, "structure_from_the_learned_potentials": {"cell_angstrom": [10.5, 10.5, 29.0], "elements": "O O O O O Si Si O O O O O O O Si O O Si O O O Si Si Si Si O O Si O O O Si O Si O O O O O O O Si O O O Si O Si O O Si Si O O Si O Si O O Si Si O O O Si O Si O O Si O Si Hf Hf Hf Hf Hf O O O O Hf O O Hf O Hf Hf Hf O O O O Hf O Hf O O O O O O O O O O O O O O O Hf Hf O Hf O Hf O O O Hf O Hf O O O O Hf O Hf O Hf Hf Hf O O O O O O O O O Hf O O Ga Po Ga O O O O Ga O O O O O O O O Po Po Po Ga", "tags": "1110111100111110000111101000101100000110110110000100000100101100011000012121212121222121221112221112222122112112122122121111221111112122122122111111111111111111111111", "positions_angstrom": [[5.929, 2.322, 12.564], [2.503, 8.488, 10.786], [2.163, 4.619, 10.156], [6.349, 4.383, 5.837], [7.033, 8.918, 9.468], [2.298, 9.285, 12.186], [1.902, 3.782, 11.531], [2.982, 4.174, 12.68], [3.03, 7.819, 6.189], [0.044, 4.913, 8.568], [10.352, 0.236, 10.154], [8.246, 3.328, 12.251], [8.477, 9.899, 11.706], [6.124, 4.786, 11.829], [3.082, 1.2, 10.761], [4.617, 9.996, 6.358], [5.6, 1.878, 5.843], [1.66, 4.864, 8.624], [2.139, 3.711, 7.592], [0.43, 3.963, 12.13], [7.346, 7.555, 11.695], [6.751, 3.328, 11.597], [2.496, 9.249, 9.365], [7.954, 4.515, 6.101], [4.096, 7.47, 13.713], [3.749, 8.804, 8.538], [10.024, 2.492, 7.523], [2.183, 3.877, 5.971], [6.661, 2.883, 10.024], [4.959, 3.397, 7.917], [0.711, 9.533, 12.337], [9.456, 4.131, 11.514], [3.728, 3.622, 5.541], [8.817, 10.15, 6.238], [9.662, 0.844, 5.506], [1.021, 2.878, 5.375], [1.15, 9.013, 8.536], [7.866, 1.42, 14.782], [6.219, 6.475, 9.328], [2.187, 6.271, 8.029], [9.176, 5.711, 11.785], [7.648, 5.012, 17.106], [5.723, 0.973, 8.316], [9.473, 8.35, 9.914], [2.603, 0.351, 9.5], [6.803, 7.678, 8.388], [1.872, 5.429, 5.562], [10.202, 9.527, 9.02], [5.679, 7.827, 7.219], [1.946, 2.215, 11.218], [5.149, 3.364, 6.289], [10.038, 2.383, 5.895], [9.385, 9.998, 7.739], [8.171, 4.303, 7.717], [5.798, 0.552, 6.734], [4.318, 2.091, 10.257], [9.48, 3.697, 8.465], [8.848, 3.365, 5.355], [10.018, 1.173, 12.857], [4.233, 8.568, 7.024], [8.071, 8.652, 10.719], [9.326, 3.417, 10.044], [7.244, 10.468, 6.354], [8.555, 5.945, 5.585], [9.135, 7.288, 6.304], [1.456, 0.947, 15.494], [5.423, 2.361, 9.1], [8.223, 7.359, 7.663], [0.26, 7.228, 6.482], [1.817, 6.752, 6.517], [8.934, 8.699, 5.503], [10.022, 0.009, 11.757], [0.919, 1.408, 23.209], [3.881, 8.352, 19.24], [3.513, 3.159, 22.124], [0.239, 7.963, 19.609], [8.761, 6.659, 22.1], [9.93, 6.139, 14.833], [2.397, 4.907, 21.828], [3.888, 7.644, 17.218], [7.642, 4.91, 21.816], [9.98, 4.835, 19.473], [4.884, 3.163, 23.597], [7.326, 10.153, 23.634], [6.178, 1.407, 23.22], [5.423, 9.625, 18.478], [3.514, 6.66, 22.121], [5.179, 5.271, 19.476], [8.759, 10.158, 22.1], [2.07, 3.156, 23.645], [5.886, 0.446, 15.968], [9.037, 10.218, 19.972], [5.808, 7.21, 19.19], [6.178, 4.908, 23.217], [10.128, 3.158, 23.576], [0.923, 4.906, 23.21], [6.264, 1.804, 18.622], [6.939, 4.96, 18.556], [1.562, 5.187, 16.81], [4.923, 1.415, 21.638], [4.924, 8.409, 21.637], [7.327, 6.659, 23.631], [2.069, 6.659, 23.637], [1.907, 8.625, 18.662], [7.643, 8.408, 21.813], [10.17, 1.412, 21.619], [3.807, 3.233, 19.884], [9.285, 4.833, 17.472], [10.171, 8.412, 21.621], [3.625, 6.556, 20.072], [10.208, 3.169, 15.208], [6.18, 8.406, 23.215], [7.196, 1.842, 16.901], [7.326, 3.16, 23.633], [0.922, 8.41, 23.208], [3.243, 0.147, 12.016], [3.512, 10.162, 22.12], [4.882, 10.162, 23.592], [5.193, 8.302, 14.577], [2.068, 10.159, 23.641], [1.329, 9.825, 16.871], [8.941, 6.691, 20.006], [4.546, 1.376, 19.398], [3.566, 10.225, 20.054], [10.129, 6.66, 23.575], [4.883, 6.66, 23.597], [4.102, 4.957, 17.887], [5.196, 9.042, 16.448], [9.958, 9.915, 15.807], [10.03, 1.297, 14.84], [3.369, 10.039, 16.354], [9.358, 7.968, 15.977], [8.76, 3.159, 22.101], [2.611, 3.694, 17.98], [2.395, 1.411, 21.826], [10.171, 4.907, 21.623], [0.862, 3.367, 18.949], [2.398, 8.412, 21.827], [4.921, 4.913, 21.638], [3.48, 6.252, 14.714], [10.127, 10.164, 23.574], [7.642, 1.408, 21.822], [0.949, 6.187, 19.495], [9.936, 1.425, 19.314], [2.967, 3.372, 15.696], [7.67, 6.309, 16.148], [5.911, 6.454, 11.096], [8.172, 6.288, 13.586], [2.488, 6.734, 16.36], [9.571, 8.203, 18.012], [8.972, 1.546, 17.539], [7.069, 3.717, 16.292], [0.878, 0.509, 18.372], [3.237, 1.369, 15.86], [7.302, 8.74, 16.866], [4.419, 1.799, 14.431], [3.474, 1.87, 17.695], [1.036, 7.882, 16.134], [4.636, 6.918, 12.324], [8.956, 3.151, 20.022], [8.528, 8.176, 14.107], [2.825, 8.464, 13.453], [6.196, 0.699, 13.856], [7.412, 8.556, 18.92], [4.217, 4.032, 14.265], [10.471, 4.746, 15.962]]}, "structure_after_r2SCAN": {"cell_angstrom": [10.5, 10.5, 29.0], "elements": "O O O O O Si Si O O O O O O O Si O O Si O O O Si Si Si Si O O Si O O O Si O Si O O O O O O O Si O O O Si O Si O O Si Si O O Si O Si O O Si Si O O O Si O Si O O Si O Si Hf Hf Hf Hf Hf O O O O Hf O O Hf O Hf Hf Hf O O O O Hf O Hf O O O O O O O O O O O O O O O Hf Hf O Hf O Hf O O O Hf O Hf O O O O Hf O Hf O Hf Hf Hf O O O O O O O O O Hf O O Ga Po Ga O O O O Ga O O O O O O O O Po Po Po Ga", "tags": "1110111100111110000111101000101100000110110110000100000100101100011000012121212121222121221112221112222122112112122122121111221111112122122122111111111111111111111111", "positions_angstrom": [[5.943, 2.355, 12.465], [2.447, 8.545, 10.771], [2.192, 4.657, 10.133], [6.349, 4.383, 5.837], [6.998, 8.959, 9.407], [2.202, 9.341, 12.158], [1.881, 3.821, 11.49], [3.018, 4.155, 12.586], [3.03, 7.819, 6.189], [0.044, 4.913, 8.568], [10.342, 0.261, 10.11], [8.23, 3.459, 12.223], [8.395, 9.991, 11.619], [6.071, 4.836, 11.799], [3.029, 1.245, 10.723], [4.617, 9.996, 6.358], [5.6, 1.878, 5.843], [1.66, 4.864, 8.624], [2.139, 3.711, 7.592], [0.425, 4.086, 12.089], [7.245, 7.621, 11.601], [6.75, 3.399, 11.545], [2.494, 9.279, 9.345], [7.954, 4.515, 6.101], [4.017, 7.498, 13.563], [3.749, 8.804, 8.538], [10.024, 2.492, 7.523], [2.183, 3.877, 5.971], [6.657, 2.93, 9.981], [4.959, 3.397, 7.917], [0.616, 9.58, 12.314], [9.451, 4.213, 11.453], [3.728, 3.622, 5.541], [8.817, 10.15, 6.238], [9.662, 0.844, 5.506], [1.021, 2.878, 5.375], [1.15, 9.013, 8.536], [7.754, 1.414, 14.523], [6.231, 6.456, 9.286], [2.187, 6.271, 8.029], [9.128, 5.793, 11.616], [7.44, 5.051, 16.72], [5.723, 0.973, 8.316], [9.443, 8.376, 9.918], [2.603, 0.38, 9.454], [6.803, 7.678, 8.388], [1.872, 5.429, 5.562], [10.202, 9.527, 9.02], [5.679, 7.827, 7.219], [1.872, 2.258, 11.132], [5.149, 3.364, 6.289], [10.038, 2.383, 5.895], [9.385, 9.998, 7.739], [8.171, 4.303, 7.717], [5.798, 0.552, 6.734], [4.304, 2.101, 10.251], [9.48, 3.697, 8.465], [8.848, 3.365, 5.355], [9.958, 1.274, 12.743], [4.233, 8.568, 7.024], [8.022, 8.709, 10.668], [9.339, 3.391, 10.035], [7.244, 10.468, 6.354], [8.555, 5.945, 5.585], [9.135, 7.288, 6.304], [1.34, 1.023, 15.334], [5.414, 2.365, 9.096], [8.223, 7.359, 7.663], [0.26, 7.228, 6.482], [1.817, 6.752, 6.517], [8.934, 8.699, 5.503], [9.958, 0.074, 11.698], [0.648, 1.468, 22.826], [3.853, 8.421, 19.0], [3.243, 3.218, 21.741], [0.23, 7.976, 19.313], [8.491, 6.718, 21.718], [9.842, 6.244, 14.588], [2.126, 4.967, 21.445], [3.881, 7.671, 16.978], [7.371, 4.969, 21.433], [9.773, 4.849, 19.094], [4.614, 3.222, 23.214], [7.056, 10.212, 23.251], [5.908, 1.467, 22.837], [5.349, 9.712, 18.227], [3.244, 6.72, 21.738], [4.983, 5.341, 19.127], [8.489, 10.218, 21.717], [1.8, 3.216, 23.262], [5.816, 0.453, 15.727], [8.637, 10.336, 19.577], [5.709, 7.252, 18.992], [5.908, 4.968, 22.834], [9.858, 3.218, 23.193], [0.652, 4.966, 22.828], [6.165, 1.881, 18.318], [6.727, 5.025, 18.158], [1.427, 5.254, 16.589], [4.653, 1.474, 21.256], [4.653, 8.468, 21.254], [7.057, 6.718, 23.249], [1.799, 6.718, 23.254], [1.864, 8.6, 18.354], [7.372, 8.468, 21.43], [9.9, 1.472, 21.236], [3.6, 3.271, 19.517], [9.076, 4.906, 17.11], [9.901, 8.472, 21.238], [3.413, 6.6, 19.696], [10.119, 3.285, 14.938], [5.91, 8.466, 22.833], [7.062, 1.893, 16.589], [7.056, 3.219, 23.251], [0.652, 8.469, 22.825], [3.154, 0.202, 11.997], [3.241, 10.221, 21.737], [4.612, 10.221, 23.209], [5.157, 8.36, 14.334], [1.798, 10.219, 23.258], [1.276, 9.834, 16.634], [8.707, 6.756, 19.611], [4.436, 1.393, 19.066], [3.368, 10.296, 19.694], [9.859, 6.719, 23.192], [4.612, 6.72, 23.214], [3.918, 5.005, 17.524], [5.171, 9.059, 16.234], [9.914, 9.948, 15.574], [9.905, 1.4, 14.731], [3.3, 10.045, 16.06], [9.289, 8.068, 15.712], [8.489, 3.219, 21.718], [2.461, 3.691, 17.684], [2.125, 1.47, 21.443], [9.9, 4.966, 21.24], [0.622, 3.354, 18.566], [2.127, 8.472, 21.444], [4.651, 4.973, 21.255], [3.462, 6.266, 14.567], [9.856, 10.224, 23.191], [7.372, 1.468, 21.439], [0.769, 6.173, 19.216], [9.738, 1.477, 18.947], [2.831, 3.398, 15.468], [7.442, 6.324, 15.739], [5.83, 6.477, 11.02], [8.083, 6.365, 13.397], [2.441, 6.763, 16.197], [9.546, 8.262, 17.757], [8.914, 1.633, 17.074], [6.846, 3.745, 15.914], [0.671, 0.408, 18.197], [3.138, 1.373, 15.584], [7.274, 8.743, 16.614], [4.37, 1.849, 14.237], [3.33, 1.858, 17.412], [0.998, 7.92, 15.889], [4.499, 6.947, 12.154], [8.715, 3.207, 19.633], [8.418, 8.26, 13.885], [2.724, 8.477, 13.394], [6.089, 0.695, 13.629], [7.428, 8.522, 18.684], [4.184, 4.08, 14.184], [10.378, 4.854, 15.683]]}, "run_times": ["melt and quench of 2 cells with the learned potential PET-MAD, 64 runs (166 atoms): 2,006 to 6,921 s each on 4 vCPUs (AMD EPYC, Intel Xeon).", "r²SCAN relaxation, 128 runs (166 atoms): 451 to 1,874 s each on 16 vCPUs (AMD EPYC, Intel Xeon).", "HSE06 single point, 4 runs (166 atoms): 658 to 1,834 s each on 16 vCPUs (AMD EPYC, Intel Xeon)."]}